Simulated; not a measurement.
{"formula": "BiCrO4", "space_group": "P2_1/c", "property": "relaxed structure and formation energy", "method": {"name": "r²SCAN+U+rVV10 (U = 1 eV on Cr)", "program": "dft", "known_error": "On oxides and halides with a U in our tests, it missed measured formation enthalpies by 0.03 eV per atom and volumes by 2% on average. Its competing phases and elements may have used any of our builds. Put on one zero, their energies agreed within 0.13 meV per atom in nine of ten, but about one magnetic run in fifty ended in another state."}, "notes": ["A learned potential took the relaxation's first steps, and DFT finished it. No distortion of lower symmetry was looked for, except any that an order of spins or orbitals brings, so the crystal may be unstable against one.", "The values with spin–orbit coupling rest on a further run, with no atom moved and the spins started along c. All the others leave it out. In our tests on four compounds of Pb, formation energies lay 0.12 eV per atom below measured enthalpies on average without the coupling, and 0.03 below with it.", "The hull is built from a list of measured and predicted phases of these elements, in the same method. Most of those were relaxed by a learned potential and then loosely by DFT, which in a few left the potential's cell as it was.", "The energies of the metals with a U, and of O₂, F₂ and Cl₂, each have a shift that is fitted to measured formation enthalpies.", "A label such as O1 counts that element's sites, in the structure's order.", "The formation energy is relative to rhombohedral Bi, Cr's fitted energy and O₂'s fitted energy.", "r²SCAN+U+rVV10 can choose the wrong magnetic order, or give one to a crystal that really has none."], "caution": "Some of these results are doubtful; see the notes after them.", "values": {"formation_energy_eV_per_atom": -1.629, "energy_above_hull_meV_per_atom": 59, "band_gap_eV": 0.75, "gap_is_direct": true, "least_direct_gap_eV": 0.75, "density_g_per_cm3": 6.67, "volume_Å3_per_atom": 13.47, "magnetic_order": "ferromagnetic", "kind_of_order_is_decided_in_this_method": true, "net_moment_μB_per_formula_unit": 1.0, "formation_energy_with_spin_orbit_eV_per_atom": -1.547, "band_gap_with_spin_orbit_eV": 0.76, "dimensions_of_bonding": 2, "is_polar": false, "nearest_neighbours_Å": {"Cr–O": 1.65, "Bi–O": 2.24}, "neighbours": {"Bi": "8 O at 2.24 to 2.91 Å [1 more O at 3.29 Å]", "Cr": "4 O at 1.65 to 1.75 Å [CrO₄ tetrahedron, angles 91 to 116°]", "O1": "1 Cr at 1.65 Å and 2 Bi at 2.48 and 2.75 Å", "O2": "1 Cr at 1.66 Å and 2 Bi at 2.43 and 2.91 Å", "O3": "1 Cr at 1.75 Å and 2 Bi at 2.24 and 2.43 Å", "O4": "1 Cr at 1.74 Å and 2 Bi at 2.35 and 2.37 Å"}, "shortest_distances_of_other_pairs_Å": {"Bi–Cr": 3.17, "Bi–Bi": 3.87}, "lowest_mixture_of_other_formulas": [{"formula": "Bi6Cr2O15", "space_group": "Ccc2", "share_of_atoms": 0.575, "formation_energy_eV_per_atom": -1.553, "structure_is_from": "the Materials Project"}, {"formula": "CrO2", "space_group": "P4_2/mnm", "share_of_atoms": 0.25, "formation_energy_eV_per_atom": -2.087, "structure_is_from": "the Materials Project"}, {"formula": "Bi2Cr4O15", "space_group": "P-1", "share_of_atoms": 0.175, "formation_energy_eV_per_atom": -1.564}], "energy_above_that_mixture_meV_per_atom": 59}, "structure": {"cell": {"a": 6.866, "b": 7.192, "c": 8.223, "beta": 127.21}, "sites": [["Bi", "4e", 0.2268, 0.152, 0.4314], ["Cr", "4e", 0.3065, 0.6645, 0.6048], ["O", "4e", 0.134, 0.648, 0.0187], ["O", "4e", 0.1931, 0.0132, 0.9436], ["O", "4e", 0.3701, 0.6068, 0.8398], ["O", "4e", 0.3854, 0.213, 0.7738]], "relaxed_in": "r²SCAN+U+rVV10 (U = 1 eV on Cr)", "before_relaxation": {"source": "a calculated one from the Alexandria database", "space_group": "P2_1/c", "cell": {"a": 7.006, "b": 7.3, "c": 8.355, "beta": 126.05}, "sites": [["Bi", "4e", 0.2385, 0.1512, 0.4466], ["Cr", "4e", 0.3047, 0.6625, 0.6049], ["O", "4e", 0.1356, 0.6483, 0.0229], ["O", "4e", 0.1943, 0.0172, 0.9486], ["O", "4e", 0.3703, 0.6044, 0.8402], ["O", "4e", 0.3918, 0.2108, 0.7803]]}}, "notes_on_the_results": {"notes": ["Through its 8 O, Bi shares edges with 2 Bi and 1 Cr, and corners with 4 Bi and 6 Cr. Through its 4 O, Cr shares an edge with 1 Bi, and corners with 6 Bi.", "The strongest bonds, judged by their lengths, form layers, and the shortest contact between those is O–O at 2.71 Å. The longer bonds between the layers, of which the shortest is Bi–O at 2.75 Å, would make it count as three-dimensional if all were about 0.1 Å shorter, so calling it layered says little about how firmly the layers hold.", "Another structure of this formula, one built by analogy with a form of BiVO₄, in space group I4_1/a, lies 8 meV per atom below the crystal. That structure has a formation energy of −1.638 eV per atom and 12.5 Å³ per atom, and is listed with 12 atoms in its primitive cell. On its own mesh of k-points, that structure's gap is zero in r²SCAN+U+rVV10 (a full calculation may find another magnetic order, and a gap that differs by about 1 eV).", "Occupations of the d shells' natural orbitals, out of 1 for each spin, with U = 1 eV on Cr: Cr, majority 0.96, 0.45, 0.44, 0.43, 0.38 and minority 0.39, 0.38, 0.36, 0.32, 0.21.", "The electrons with a U may settle in several states, and this is the lowest that a search found in this cell.", "The band gap is direct, at a point near k = (0, 0.21, 0). Both edges of the gap belong to the majority spin. Here k is in the reciprocal axes of the conventional cell.", "Spin–orbit coupling changes the gap by at most a third, and on average narrows the direct gaps by under a third of the least one, so the bands are taken not to be inverted by it.", "In our tests on oxides of tetravalent or pentavalent Cr, so narrow a gap in r²SCAN with a U was typically a quarter of HSE06's. So it may be several times too narrow, though the only one that we could set against measurement was too wide."]}, "run_times": {"relaxation_and_ground_state": ["The learned potential PET-OMat, first guess at the structure, which DFT may not use (24 atoms): 8 s on 4 vCPUs (Intel Xeon).", "r²SCAN+U+rVV10 single point, 22 runs: from 6 s (24 atoms, 36 k-points, spin-polarised) to 48 s (48 atoms, 36 k-points, spin-polarised, light settings) on 16 vCPUs, summing to 8.4 min.", "r²SCAN+U+rVV10 single point, 2 runs (24 atoms, 16 k-points, spin-polarised, light settings): 23 to 24 s each on 4 vCPUs (Intel Xeon).", "r²SCAN+U+rVV10 search for the lowest filling of the orbitals, 2 runs (24 atoms, 8 k-points, spin-polarised, light settings): 47 s to 1.9 min each on 4 vCPUs (Intel Xeon).", "r²SCAN+U+rVV10 relaxation, 4 runs (spin-polarised): from 16 s (24 atoms, 126 k-points, 2 steps) to 87 s (24 atoms, 60 k-points, 10 steps) on 16 vCPUs, summing to 2.6 min.", "r²SCAN+U+rVV10 single point with band energies, 3 runs (24 atoms, spin-polarised): from 18 s (36 k-points, bands at 22 k-points) to 54 s (128 k-points, bands at 26 k-points) on 16 vCPUs (Intel Xeon), summing to 2.0 min.", "r²SCAN+U+rVV10+SOC single point with band energies, 2 runs (24 atoms, 36 k-points): 53 s (with a search for the band edges over many further k-points) and 97 s (bands at 22 k-points) on 16 vCPUs (Intel Xeon).", "Together these used 4.4 vCPU-hours."]}}